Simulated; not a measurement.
{"formula": "PaH3", "space_group": "Pm-3n", "property": "optical response and colour of a metal", "method": {"name": "r²SCAN", "program": "dft", "known_error": "In our tests on 21 metals, its reflectance near 633 nm missed the measured one by 4 percentage points in the median, but by 19 to 28 in copper, TiN and AuAl₂, and in an earlier test by 38 in VN."}, "notes": ["The spectrum is that of independent particles, without local fields or spin–orbit coupling. The free electrons' damping isn't calculated, but taken as 0.1 eV. The transitions between bands are smeared by 0.1 eV, and their lifetimes, which would smooth peaks and dips, are left out.", "A reflectance is a flat surface's at normal incidence, and the colour is that of its mirror reflection in daylight. They and ε are means over polarisations. The film is free-standing and has that mean ε, and the sunlight is AM1.5G. The sphere is far smaller than the wavelength, and a value for a range is a mean over photon energy. The dip is the lowest clear local minimum from 390 to 750 nm, and its place is only rough.", "These are the figures of the magnetic order that is given, and can change much with that order. The plasma energy and colour can be far off if the moments are false. Correlation, which makes the electrons of a narrow f band heavier, is left out, so the real plasma energies are probably lower. r²SCAN misplaces the f levels of Pa, so the transitions from or to them are unreliable.", "The lowest plasmon is taken as the first energy at which ε₁ rises through zero with an ε₂ under 2, or under 5 if that zero is sharp. The strongest peak of energy loss can lie far higher. Over 8 eV ε₁ often grazes zero, so the plasmon can be many eV wide, and another zero could have counted. Its energy hasn't been tested against measurement.", "The remaining notes are on the crystal's structure and ground state.", "Few compounds of Pa have been made, so a missing competing phase is likelier than usual.", "A partly filled 5f shell has several states in r²SCAN, and a calculation can end in one that is up to 0.1 eV per atom above the lowest, with another gap and another ranking of the magnetic orders. In our tests, r²SCAN's volumes for metals with moments on uranium, plutonium or americium ran from 6% too small to 15% too large.", "The ground state's moments on protactinium are the spins alone, without the orbital moments that spin–orbit coupling brings. The real moments on protactinium, and their order, may be quite different, and in many such metals they vanish.", "DFT can miss strong correlation in the 5f bands of protactinium, so the real states at the Fermi level may be quite different.", "r²SCAN can give a metal moments that are too large, or that the real one lacks, and can choose the wrong order."], "caution": "The crystal's structure or ground state is in some doubt; see the notes after the results.", "values": {"unscreened_plasma_energy_of_free_electrons_eV": 2.22, "lowest_plasmon_eV": 16.13, "interband_onset_eV": null, "reflectance_percent": {"450 nm": 26, "550 nm": 31, "633 nm": 34, "650 nm": 35}, "permittivity_at_633_nm": {"ε1": 1.0, "ε2": 7.2}, "dip_in_reflectance": {"wavelength_nm": 440, "reflectance_percent": 26}, "interband_ε2": {"0.5 eV": 49, "0.75 eV": 27, "1 eV": 22, "1.25 eV": 14, "1.5 eV": 11, "2 eV": 7.3, "3 eV": 7.4, "5 eV": 8.7}, "colour_CIELAB": {"L*": 63, "a*": 3, "b*": 5, "C*": 6}, "sunlight_absorbed_by_an_opaque_piece_percent": 54, "daylight_through_a_10_nm_film_percent": 52, "absorption_of_a_small_sphere_in_water_um2_per_um3": {"400 to 700 nm": 21, "700 to 1350 nm": 11}, "mean_interband_ε2_from_800_to_2500_nm": 22}, "structure": {"cell": {"a": 6.711}, "sites": [["Pa", "2a", 0, 0, 0], ["Pa", "6c", 0.25, 0, 0.5], ["H", "24k", 0, 0.1544, 0.303]], "relaxed_in": "r²SCAN", "starting_structure": "a calculated one from the Materials Project"}, "ground_state": {"method": "r²SCAN", "program": "dft", "energy_above_hull_meV_per_atom": 0, "magnetic_order": "ferromagnetic"}, "notes_on_the_results": {"notes": ["The mean ε₁ first rises through zero at 1.87 eV, but with an ε₂ of 7.1 that is too damped to count as a plasmon. The lowest zero that is sharp, or has little loss, is the plasmon at 16.13 eV.", "Up to 8 eV, the mean ε₂ of the transitions between bands has local peaks of 7.9 at 3.1 eV and 9.2 at 5.2 eV. It is already over 1 at 0.3 eV, the lowest energy that is looked at, so no onset is given. A clear window, in which it stays under 1 just above the plasmon, is looked for only where the plasmon lies under 5 eV.", "Between 0.5 and 5 eV, a small sphere of it in water absorbs with its most prominent peak at 3.40 eV, where its cross-section for each volume is 33 μm² per μm³ and ε is 2.0 + 5.6i. The sphere's plasmon needs ε₁ near −3.5 and a small ε₂.", "The remaining notes are on the crystal's structure and ground state.", "Only estimates put some other structures of this formula higher, so one may still be lower. They rest partly on a stored DFT result in the DFT code's r²SCAN, and partly on a structure that a learned potential relaxed, and DFT didn't."]}, "run_times": {"this_property": ["r²SCAN single point with independent-particle optics (32 atoms, 500 k-points, 200 empty bands, spin-polarised): 26 min on 16 vCPUs (AMD EPYC)."]}}